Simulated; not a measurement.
{"formula": "CaIrGe3", "space_group": "I4mm", "property": "Mössbauer parameters", "of": {"nucleus": "193Ir"}, "method": {"name": "r²SCAN", "program": "dft", "known_error": "These runs use's own PAW data, which differ from the ground state's."}, "notes": ["Spin–orbit coupling is left out, which can move the gradients at and beside Ir. In our tests it moved some heavy elements' by next to nothing, and Bi's in Bi₂Se₃ by over half.", "The line was fitted to shifts from −2.26 to +0.26 mm/s, so one outside that range may be further off."], "structure": {"cell": {"a": 4.413, "c": 10.004}, "sites": [["Ca", "2a", 0, 0, 0], ["Ir", "2a", 0, 0, 0.3511], ["Ge", "2a", 0, 0, 0.5877], ["Ge", "4b", 0, 0.5, 0.245]], "relaxed_in": "r²SCAN", "starting_structure": "a calculated one, made by putting other elements into a structure from the Materials Project or the Crystallography Open Database and relaxing it with the learned potential PET-OMat"}, "values": {"sites": {"Ir": {"isomer_shift_mm_per_s": 0.31, "quadrupole_splitting_mm_per_s": -0.29, "Vzz_1e21_V_per_m2": -1.87, "asymmetry": 0, "Vzz_axis": "along c (towards a neighbouring Ge)"}}}, "ground_state": {"method": "r²SCAN", "program": "dft", "energy_above_hull_meV_per_atom": 1, "magnetic_order": "none"}, "notes_on_the_results": {"notes": ["The parameters are for atoms at rest. Velocities are for the γ ray of 73 keV. The splitting has the sign of eQVzz, for the ground level's tabulated quadrupole moment Q of +751 mb (Stone, IAEA, INDC(NDS)-0833, 2021).", "At Ir, a coarser mesh of k-points changes the quadrupole splitting by 0.07 mm/s.", "By Löwdin's projections in the DFT code, Ir's d orbitals hold 8.13 electrons, and dxy + dx²−y² − (dxz + dyz)/2 − dz² is −0.05, with z along the axis of Vzz. These counts move charge from anions to cations, so they compare only between sites with like neighbours, and to about 0.03 electron. A positive imbalance makes Vzz more positive, but uneven p orbitals, which aren't counted, often outweigh it.", "The isomer shift is against Ir metal, from the density at the nucleus by a straight line that is fitted to the measured shifts of 7 sites. So few sites make the known error itself unsure, and five of them are complex ions, which we calculated in salts of our own choice."]}, "run_times": {"this_property": ["r²SCAN single point with electric field gradients (5 atoms, 4,096 k-points): 2.7 min on 4 vCPUs (Intel Xeon).", "r²SCAN single point with electric field gradients on a coarser k-mesh as a check (5 atoms, 2,025 k-points): 84 s on 4 vCPUs (Intel Xeon).", "r²SCAN single point (5 atoms, 972 k-points): 20 s on 4 vCPUs (AMD EPYC).", "Together these used 18 vCPU-minutes."]}}